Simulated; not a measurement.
{"formula": "RbLi2CeI6", "space_group": "R3", "property": "magnetic ground state among collinear orders", "method": {"name": "r²SCAN+U (U = 1 eV on Ce)", "program": "dft", "known_error": "On oxides and halides of Ce and uranium we have tested it on only two measured magnets, which are too few to give its error."}, "notes": ["The moments are spins alone, and a site's is that within a sphere whose radius is about 0.4 of its atom's shortest bond.", "The values with spin–orbit coupling rest on a further run, with no atom moved and the spins started along c. All the others leave it out. A small change in Ce's spin doesn't show that the coupling matters little.", "The electrons with a U may settle in several states, and this is the lowest that a search found in this cell. The moment on Ce is the spin alone, without the orbital moment, which opposes the spin and is usually larger.", "In our tests on UO₂, CeO₂ and CeF₃, the gap in r²SCAN+U was about 1 to 3 eV too narrow (against the measured gaps in Chen and Kaltsoyannis, J. Phys. Chem. C 126, 11426, 2022; Lukens et al., Chemical Science, 2023; and Itoh et al., Journal of Luminescence, 2009)."], "caution": "Some of these results are doubtful; see the notes after them.", "structure": {"cell": {"a": 8.026, "c": 21.666}, "sites": [["Rb", "3a", 0, 0, 0], ["Li", "3a", 0, 0, 0.2073], ["Li", "3a", 0, 0, 0.7159], ["Ce", "3a", 0, 0, 0.5229], ["I", "9b", 0.0043, 0.6489, 0.4562], ["I", "9b", 0.0889, 0.3368, 0.2853]], "relaxed_in": "r²SCAN+U (U = 1 eV on Ce)", "starting_structure": "a calculated one from the Alexandria database"}, "values": {"magnetic_order": "ferromagnetic", "kind_of_order_is_decided_in_this_method": false, "net_moment_μB_per_formula_unit": 1.0, "magnetisation_T": 0.029, "site_moments_μB": {"Ce": 1.03}, "with_spin_orbit": {"sizes_of_spin_moments_μB": {"Ce": 1.02}, "net_spin_moment_μB_per_formula_unit": 0.99}, "without_it_on_the_same_k_points": {"sizes_of_spin_moments_μB": {"Ce": 1.03}, "net_spin_moment_μB_per_formula_unit": 1.0}}, "ground_state": {"method": "r²SCAN+U", "program": "dft", "energy_above_hull_meV_per_atom": 50}, "notes_on_the_results": {"notes": ["The competing phase LiI in space group P6_3mc has its ions in tetrahedra, and isn't the usual form, which is rock salt.", "The magnetic order is undecided, since the lowest states are too close to rank with confidence. One of them has opposed spins and no net moment, and the values are for another. The spins lie 8.0 Å or more apart and hardly couple, so they would be paramagnetic at all but the lowest temperatures.", "This is the lowest state found from five collinear starts. With the full k-points, and relaxed only where that promised a gain, the best other state, in which the share of Ce–Ce pairs that are opposed is 2/3 at 8.03 Å and 2/3 at 8.58 Å, lies within 0.1 meV per Ce of it."]}}